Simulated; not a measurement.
{"formula": "LiBa2Fe2N3", "space_group": "C2/c", "property": "orbital make-up of the electronic states", "method": {"name": "r²SCAN, with Löwdin's projections of the states", "program": "our DFT code", "known_error": "In our tests on 61 crystals, our DFT code and VASP agreed within 0.05 eV on a centre and 1 point on a share nine times in ten, but another choice of orbitals often changes a share by 10 to 60% of itself, and typically moves a centre by 0.1 eV, or by 0.3 for an early metal's d and 0.7 for a metal's p."}, "notes": ["Our DFT code projects the states on free atoms' orbitals, made orthogonal by Löwdin's method, and our own script averages over energy, so counts and shares are approximate.", "A shell's centre is the mean energy of the middle 80% of its filled states, over all its element's atoms, and its marks are the means around their 10% and 90% points. Its count includes its share of the bonds, so a formally empty shell has one too.", "What a shell has below the lowest energy that is counted, as in the 2s bands of N, O and F, is left out, so its count can be short.", "Energies are from the valence-band top, and states are counted down to −12 eV, or −17 for Ba 5p. A shell may have gaps between its marks, so its centre is a mean and needn't be a level. Weight in a distant band can pull a mark far out, and the centre too.", "The shares of the highest filled and the lowest empty state are means over any states that are degenerate with them. Those within 0.3 eV can differ, since a flatter band nearby can outweigh that state.", "The rest of the states lies in shells that aren't named, such as most elements' outer s, or in no orbital, as between the atoms. Most metals' empty p shells aren't projected on, so their neighbours' counts and shares take in part of that weight.", "The empty d shell of Ba is projected on for the shares, and not for the counts.", "The d shell of Ba is wide enough to take in part of the neighbours' states, so its weight in the filled states can be too high.", "These states are calculated without spin–orbit coupling, which would split Ba 5p.", "The remaining notes are on the crystal's structure and ground state.", "r²SCAN can choose the wrong magnetic order, or give one to a crystal that really has none."], "caution": "The crystal's structure or ground state is in some doubt; see the notes after the results.", "values": {"filled_shells": {"Ba 5p": {"electrons_per_atom": 5.9, "centre_eV": -13.4, "lower_mark_eV": -14.7, "upper_mark_eV": -12.7}, "Fe 3d": {"electrons_per_atom": 6.4, "centre_eV": -3.15, "lower_mark_eV": -5.1, "upper_mark_eV": -1.2}, "N 2p": {"electrons_per_atom": 4.5, "centre_eV": -3.53, "lower_mark_eV": -5.1, "upper_mark_eV": -1.5}}, "shares_within_0.3_eV_of_the_valence_band_top_percent": {"N 2p": 41, "Fe 3d": 35, "Ba 5d": 15, "the rest": 10}, "shares_within_0.3_eV_of_the_conduction_band_bottom_percent": {"Ba 5d": 44, "Fe 3d": 31, "N 2p": 8, "the rest": 17}, "shares_of_the_highest_filled_state_percent": {"N 2p": 44, "Fe 3d": 33, "Ba 5d": 13, "the rest": 10}, "shares_of_the_lowest_empty_state_percent": {"Ba 5d": 50, "Fe 3d": 30, "N 2p": 7, "the rest": 13}}, "structure": {"cell": {"a": 6.877, "b": 11.785, "c": 6.779, "beta": 92.52}, "sites": [["Li", "4e", 0, 0.187, 0.25], ["Ba", "8f", 0.2461, 0.0689, 0.9018], ["Fe", "8f", 0.1347, 0.294, 0.6069], ["N", "4e", 0, 0.5991, 0.25], ["N", "8f", 0.1368, 0.1449, 0.5017]], "relaxed_in": "r²SCAN", "starting_structure": "a calculated one from the Materials Project"}, "ground_state": {"method": "r²SCAN", "program": "our DFT code", "energy_above_hull_meV_per_atom": 0, "magnetic_order": "antiferromagnetic"}, "notes_on_the_results": {"notes": ["The highest energy at which Ba 5p holds most of the states is −12.67 eV, and the next band begins 6.95 eV above that.", "The remaining notes are on the crystal's structure and ground state.", "Without a U, the gap in r²SCAN of a compound with moments on an open d shell can be several times too narrow."]}, "run_times": {"this_property": ["Our DFT code, r²SCAN single point with density of states, 2 runs (16 atoms, 5×5×5 k-mesh, 800-point k-mesh for the density of states, spin-polarised): 2.5 to 2.8 min each on 16 vCPUs (AMD EPYC).", "Of these, the runs added for the analysis of the shells (methods run: r²SCAN) used 39 vCPU-minutes.", "Of these, the runs added for the analysis of the band edges (methods run: r²SCAN) used 44 vCPU-minutes.", "A calculation may also rest on runs that weren't added for it."]}}